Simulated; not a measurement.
{"step": "Al(CH3)ClF* → AlClF* + CH3*", "face": "IrAl(110)", "about": "Part of a network of reactions for the thermal atomic layer deposition of IrAl on itself. The slab was cut from the crystal at rev-vdW-DF2's lattice (a = 3.006 Å), and is 6.5 Å thick, with its lowest 50% of atoms held and Al and Ir outermost. In rev-vdW-DF2 it had the lowest surface energy, by only 1 to 3%, of 8 endings of 5 low-index faces that aren't polar, each in its smallest cell, at chemical potentials midway between those of the film's equilibria with its two neighbouring solids. In rev-vdW-DF2's tests of this slab with Cl, CO and an adatom, a finer k-mesh than the energies' moved an energy of adsorption by up to 0.04 eV (2.2%), a wider cell (where the site was the same) by 0.02 eV (1.0%), and more held layers by 0.08 eV (4.1%), where the percentages are of those energies' mean size.", "method": "Plane-wave PAW DFT in our DFT code. rev-vdW-DF2 made the structures and vibrations, from starts that learned potentials proposed, and r²SCAN+rVV10, optB88-vdW and RPBE are single points on those structures. optB88-vdW is close kin to rev-vdW-DF2, so their agreement shows little, and RPBE has no dispersion, so it binds large fragments too weakly. A star marks what is adsorbed. Each fragment is alone in its cell on a clean face, where a film that grows is crowded and rough. Energies are electronic, with no zero-point energy unless they say so. The slab is Al32Ir32, with its lowest 32 atoms held, in a cell of 1.02 nm² by 25 Å, with a dipole correction. Its k-mesh is 2×2 shifted for structures and 3×3 for energies, which are extrapolated from a Gaussian smearing of 0.2 eV. Each energy had a search for lower electronic states. rev-vdW-DF2's also tested for a magnet, and the other methods have spin only where it found one. Wavenumbers are with the slab held still, so by the reduced mass the stretch of a bond to one of its atoms is too low, by up to about half where that atom is much the lighter. Reactants and products are each at their lowest found, and apart, from runs that aren't among those timed here. Free molecules and solids were relaxed in rev-vdW-DF2 too, in cells and meshes of their own, and each method has one cutoff for them and the slab. Atoms count as bonded within 1.22 times the sum of their covalent radii plus 0.1 Å, and hollows of different stacking aren't told apart.", "search": "The learned potential PET-MAD began 18 scans and 40 guesses with the bonds half made, and refined the lowest, which it also tried at 24 other places. Another learned potential climbed from 32 copies of the lowest tops. DFT tried 2 of the lowest paths, and a lower one may exist. Moves between sites and conformers are taken to be faster than the step. One calculator jumped between all these structures, which is the likely cause of any warning on its trajectory's energy.", "known_errors": ["Against 15 barriers of small molecules on Ru, Rh, Ir and NiAl, derived from measurements (three are those of functionals that match molecular beams, one of them RPBE), the mean absolute error was 0.41 eV (46% of the mean size) in rev-vdW-DF2, 0.50 (55%) in r²SCAN+rVV10, 0.35 (39%) in optB88-vdW and 0.16 (18%) in RPBE. On average rev-vdW-DF2 put the 7 from the gas 0.56 eV (77%) too low, the 5 splittings on the surface 0.29 eV (31%) too low and the 3 recombinations 0.28 eV (22%) too high. In rev-vdW-DF2, 29 differences between them of over 0.2 eV (0.87 on average) were 58% off, and 86% had the right sign. So rev-vdW-DF2 missed our pass mark (0.2 eV and 25%, with differences under 50% off and 85% right in sign). RPBE met it. Trends between faces are barely tested. No measured case had a halogen, a precursor or a large ligand, or was on Mo or a silicide.", "In all 26 whole reactions that were checked against tabulated enthalpies (of metal halides, carbonyls and RuO₄), all four methods put the way from the gaseous precursor to the film too far uphill, by a mean 1.6 to 1.9 eV a molecule (47% to 57% of the mean size). Their spread doesn't show this error, and how it's shared among the steps is unknown.", "A random 162 steps were searched again on PET-MAD alone, about three times as hard and from another seed. In rev-vdW-DF2 its top was over 0.1 eV lower (about 14% of a typical barrier) in 24, and that much higher in 11. Only 10 of the lower ones were converged saddles that lead to the products, and those were at most 0.5 eV lower.", "As a test of the program alone, VASP made r²SCAN+rVV10 single points on the same structures for 1099 steps of smaller fragments without spin. Its barriers differed from our DFT code's by a mean 0.004 eV (0.6% of their mean size), and by at most 0.03."], "outcome": "The top is a saddle that was converged on DFT's forces, with a negative curvature along its mode. DFT relaxations from its two sides gave the structures before and after it. Those could stop at 0.05 eV/Å, so either may be a shelf and no true minimum.", "top_above_the_reactants_eV": {"rev-vdW-DF2": 0.34, "r²SCAN+rVV10": 0.36, "optB88-vdW": 0.4, "RPBE": 0.33, "range": "0.07 eV, 20% of their mean size (0.06 eV without RPBE)"}, "top_above_the_free_molecule_eV": {"rev-vdW-DF2": -1.72, "r²SCAN+rVV10": -1.99, "optB88-vdW": -1.68, "RPBE": -0.82, "range": "1.17 eV, 75% of their mean size (0.31 eV without RPBE)", "signs": "agree"}, "reaction_energy_eV": {"rev-vdW-DF2": -0.13, "r²SCAN+rVV10": -0.13, "optB88-vdW": -0.08, "RPBE": -0.18, "range": "0.10 eV, 77% of their mean size (0.05 eV without RPBE)", "signs": "agree"}, "rates": {"about": "By transition-state theory, at kT/h over the highest in free energy of the top and the two sides, with no tunnelling, diffusion or count of equivalent paths. Where two fragments meet, a constant is per site, and is to be multiplied by both coverages. The adsorbate's atoms vibrate harmonically on a rigid slab, with imaginary modes and those under 50 cm⁻¹ raised to that, which understates the entropy of what is loosely bound.", "°C": [200, 300, 400], "forward": {"rev-vdW-DF2_zero_point_change_to_the_top_eV": 0.01, "rev-vdW-DF2_prefactor_over_the_top_at_300_°C_per_s": "7.1e+12", "log10_rate_constant_per_s": {"rev-vdW-DF2": [9.1, 9.8, 10.2], "r²SCAN+rVV10": [8.9, 9.6, 10.1], "optB88-vdW": [8.5, 9.2, 9.8], "RPBE": [9.2, 9.9, 10.3], "range": [0.7, 0.7, 0.5], "range_without_RPBE": [0.6, 0.6, 0.4]}}, "backward": {"rev-vdW-DF2_zero_point_change_to_the_top_eV": 0.0, "rev-vdW-DF2_prefactor_over_the_top_at_300_°C_per_s": "1.7e+12", "log10_rate_constant_per_s": {"rev-vdW-DF2": [7.2, 8.1, 8.7], "r²SCAN+rVV10": [7.0, 7.9, 8.6], "optB88-vdW": [7.0, 8.0, 8.6], "RPBE": [6.7, 7.7, 8.4], "range": [0.5, 0.4, 0.3], "range_without_RPBE": [0.2, 0.2, 0.1]}}, "from_the_gas": {"about": "Of an ideal gas that is trapped at every collision, and then either leaves or takes this step, on 15 sites a nm².", "collisions_per_site_and_s_at_10_Pa": [8200.0, 7500.0, 6900.0], "log10_chance_per_collision": {"rev-vdW-DF2": [0.0, 0.0, 0.0], "r²SCAN+rVV10": [0.0, 0.0, 0.0], "optB88-vdW": [0.0, 0.0, 0.0], "RPBE": [0.0, 0.0, -0.1], "range": [0.0, 0.0, 0.1], "range_without_RPBE": [0.0, 0.0, 0.0]}}}, "in_rev-vdW-DF2": {"apart": {"Al(CH3)ClF*": "Al to 1 Al and 1 Ir; Cl to 1 Ir; F to 1 Al", "AlClF*": "Al to 2 Al and 2 Ir; F to 1 Al", "CH3*": "C to 1 Ir"}, "along_the_path": {"before": {"eV_against_the_top_on_the_structures_mesh": -0.07, "parting_Al1–C2_Å": 2.51, "bonded": "Al to 2 Al and 2 Ir; C to 1 Ir; Cl to 1 Al"}, "top": {"eV_against_the_top_on_the_structures_mesh": 0.0, "parting_Al1–C2_Å": 2.89, "bonded": "Al to 1 Al and 1 Ir; C to 1 Ir"}, "after": {"eV_against_the_top_on_the_structures_mesh": -0.01, "parting_Al1–C2_Å": 3.12, "bonded": "Al to 1 Al and 1 Ir; C to 1 Ir"}}, "at_the_top": {"bonds_to_the_slab_Å": {"Al1–Ir(s)": [2.38], "Al1–Al(s)": [2.99], "C2–Ir(s)": [2.2]}, "own_bonds_Å": {"C2–H3": 1.1, "C2–H4": 1.1, "C2–H5": 1.1, "Al1–Cl6": 2.18, "Al1–F7": 1.67}, "bader_charge_e": 0.33, "bader_charges_e": {"Al1": 2.24, "C2": -0.25, "H3": 0.02, "H4": 0.0, "H5": 0.01, "Cl6": -0.81, "F7": -0.88}, "work_function_eV": {"clean": 5.22, "with_it": 5.61}, "d_band_centre_of_the_bonded_atoms_when_clean_eV": -1.69, "largest_move_of_a_slab_atom_Å": 0.21, "wavenumbers_cm-1": "23i 34 59 83 111 127 155 171 197 273 423 442 737 757 803 1206 1417 1435 2923 2980 3016", "structure_Å": "Al1 0.00 0.00 2.11; C2 2.02 2.07 2.09; H3 1.14 2.46 2.62; H4 2.82 2.80 2.27; H5 2.34 1.13 2.56; Cl6 -1.38 1.51 2.86; F7 0.88 -0.70 3.33; Al(s) -1.12 1.86 0.05; Ir(s) -0.21 -0.64 -0.17; Ir(s) 1.56 1.90 -0.05"}}, "notes": ["No barrier was sought between the gas and its adsorbed state."], "run_times": ["a search for a fragment's poses with the learned potential PET-MAD (71 atoms): 308 s on 16 vCPUs (Intel Xeon).", "a search for a step's saddles with the learned potential PET-MAD (71 atoms): 1,060 s on 16 vCPUs (Intel Xeon).", "rev-vdW-DF2 search for a saddle and its ends in our DFT code, with the learned potential PET-MAD choosing the steps (71 atoms): 391 s on 16 vCPUs (AMD EPYC).", "rev-vdW-DF2 relaxation of a slab in our DFT code (64 atoms): 18 s on 16 vCPUs (AMD EPYC).", "rev-vdW-DF2 single point on a slab in our DFT code, with a search for lower electronic states, 3 runs (64 to 71 atoms): 13 to 647 s each on 16 vCPUs (AMD EPYC, Intel Xeon).", "r²SCAN+rVV10 single point on a slab in our DFT code, with a search for lower electronic states, 2 runs (64 to 71 atoms): 79 to 133 s each on 16 vCPUs (AMD EPYC).", "optB88-vdW single point on a slab in our DFT code, with a search for lower electronic states, 2 runs (64 to 71 atoms): 30 to 129 s each on 16 vCPUs (AMD EPYC, Intel Xeon).", "RPBE single point on a slab in our DFT code, with a search for lower electronic states, 2 runs (64 to 71 atoms): 19 to 30 s each on 16 vCPUs (AMD EPYC).", "searches for saddles and their ends with a learned potential, and not DFT (71 atoms): 28 s on one shared H100.", "rev-vdW-DF2 force constants of an adsorbate by finite differences in our DFT code, 2 runs (71 atoms): 296 to 360 s each on 16 vCPUs (AMD EPYC)."]}